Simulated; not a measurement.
{"formula": "Ra2AmS6", "space_group": "P4_2/nmc", "property": "magnetic ground state among collinear orders", "method": {"name": "r²SCAN+rVV10", "program": "dft", "known_error": "On compounds of Ce, Yb and the actinides in our tests, it told rightly whether a magnet has a net moment or is an antiferromagnet in 29 of 41, and gave moments to 30 of 43 that have no magnetic order."}, "notes": ["The moments are spins alone, and a site's is that within a sphere whose radius is about 0.4 of its atom's shortest bond.", "A label such as S1 counts that element's sites, in the structure's order.", "The values with spin–orbit coupling rest on a further run, with no atom moved and the spins started along c. All the others leave it out.", "Nearly all the compounds of Am and Ra from which the hull is built are copies of like elements' compounds, so a missing competing phase is likelier than usual.", "A partly filled 5f shell has several states in r²SCAN, and a calculation can end in one that is up to 0.1 eV per atom above the lowest, with another gap and another ranking of the magnetic orders. In our tests against measurement, r²SCAN bound trivalent americium too weakly, by about 0.8 eV for each Am atom, and tetravalent by 0.4. So it can make americium divalent where it really isn't.", "The moments on americium are the spins alone, without the orbital moment. In trivalent americium, the usual kind, the orbital moment cancels the spin, so americium may really have no moment.", "r²SCAN puts the filled 5f levels of americium too high and the empty ones too low, so the real gap may be much wider than r²SCAN's.", "The ground state's two gaps alone don't show whether spin–orbit coupling has inverted the bands."], "caution": "Some of these results are doubtful; see the notes after them.", "values": {"magnetic_order": "ferromagnetic", "kind_of_order_is_decided_in_this_method": false, "net_moment_μB_per_formula_unit": 5.0, "magnetisation_T": 0.24, "site_moments_μB": {"Am": 5.58, "S1": -0.19, "S2": -0.06}, "with_spin_orbit": {"sizes_of_spin_moments_μB": {"Am": 5.33, "S": {"from": 0.06, "to": 0.17}}, "net_spin_moment_μB_per_formula_unit": 4.85}, "without_it_on_the_same_k_points": {"sizes_of_spin_moments_μB": {"Am": 5.58, "S": {"from": 0.06, "to": 0.19}}, "net_spin_moment_μB_per_formula_unit": 5.0}, "list_of_orders": [{"order": "parallel spins", "energy_meV_per_magnetic_atom": 0}, {"order": "spins opposed in none of the Am–Am pairs at 5.51 Å and half at 8.92 Å", "energy_meV_per_magnetic_atom": 1.0}, {"order": "spins opposed in none of the Am–Am pairs at 5.51 Å and all at 8.92 Å", "energy_meV_per_magnetic_atom": 2.2}, {"order": "spins opposed in 1/4 of the Am–Am pairs at 5.51 Å and 1/4 at 8.92 Å", "energy_meV_per_magnetic_atom": 19.0}, {"order": "spins opposed in all of the Am–Am pairs at 5.51 Å and half at 8.92 Å", "energy_meV_per_magnetic_atom": 80}]}, "structure": {"origin_choice": 2, "cell": {"a": 5.514, "c": 16.05}, "sites": [["Ra", "4c", 0.75, 0.25, 0.1185], ["Am", "2a", 0.75, 0.25, 0.75], ["S", "4d", 0.25, 0.25, 0.2332], ["S", "8g", 0.25, 0.5629, 0.4163]], "relaxed_in": "r²SCAN+rVV10", "starting_structure": "a guess, made by putting other elements into another crystal's structure, with its cell estimated from like compounds, by learned potentials and a fit to DFT's volumes"}, "ground_state": {"method": "r²SCAN+rVV10", "program": "dft", "energy_above_hull_meV_per_atom": 17}, "notes_on_the_results": {"notes": ["By their coarse meshes of k-points, the list's energies can be several meV off.", "The magnetic order is undecided, since the lowest states are too close to rank with confidence. One of them has opposed spins and no net moment, and the values are for another. The pairs that S bridges at over 140° are Am–S–Am at 5.51 Å (169°).", "This is the lowest state found from six collinear starts. The list's distances and energies, per Am, are from rougher runs with fewer k-points, on the structure relaxed from parallel spins. With the full k-points, and relaxed only where that promised a gain, the best other state of short period (spins opposed in none of the pairs at 5.51 Å and all at 8.92 Å) lies 1.9 meV per Am higher. An order that turns over less often, as with two layers up and two down, or unevenly, as with one spin in four, lies closer to parallel spins, at +0.9 meV per Am with the full k-points, but isn't counted as the best other state. The list leaves out further states, from +40 up."]}}